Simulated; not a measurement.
{"formula": "IOF3", "space_group": "P2_12_12_1", "property": "electric field gradients and quadrupole couplings", "method": {"name": "r²SCAN+rVV10", "program": "dft", "known_error": "In our tests on 74 crystals, 83 quadrupole couplings of various elements lay typically 10% from the measured ones, and within 25% four times in five, though small ones can be far off."}, "notes": ["The gradients are for atoms at rest. Vzz is the tensor's principal value of largest size. A coupling is the size of eQVzz/h, for the isotope's tabulated quadrupole moment Q (Stone, IAEA, INDC(NDS)-0833, 2021). A site's number counts its element's sites in the structure's order.", "Spin–orbit coupling is left out, which can move the gradients at and beside I. In our tests it moved some heavy elements' by next to nothing, and Bi's in Bi₂Se₃ by over half.", "The remaining notes are on the crystal's structure and ground state.", "The gap of a halide in r²SCAN+rVV10 is typically 25 to 35% too narrow, by our tests.", "With spin–orbit coupling a gap in r²SCAN+rVV10 is usually too narrow, so it needn't be nearer the real one than the gap without."], "caution": "The crystal's structure or ground state is in some doubt; see the notes after the results.", "structure": {"cell": {"a": 4.954, "b": 5.37, "c": 11.132}, "sites": [["I", "4a", 0.1563, 0.0667, 0.0903], ["O", "4a", 0.1854, 0.6578, 0.5315], ["F", "4a", 0.0335, 0.2813, 0.2197], ["F", "4a", 0.038, 0.0081, 0.6839], ["F", "4a", 0.1787, 0.1222, 0.4611]], "relaxed_in": "r²SCAN+rVV10", "starting_structure": "a calculated one from the Materials Project"}, "values": {"sites": {"I": {"Vzz_1e21_V_per_m2": -68.9, "asymmetry": 0.05, "Vzz_axis": "at 15° to its shortest bond (to O)", "isotope": "127I", "quadrupole_coupling_size_MHz": 1146, "highest_NQR_line_MHz": 344}, "O": {"Vzz_1e21_V_per_m2": 17.2, "asymmetry": 0.22, "isotope": "17O", "quadrupole_coupling_size_MHz": 10.6, "highest_NQR_line_MHz": 3.16}, "F1": {"Vzz_1e21_V_per_m2": 16.6, "asymmetry": 0.14}, "F2": {"Vzz_1e21_V_per_m2": 19.4, "asymmetry": 0.02}, "F3": {"Vzz_1e21_V_per_m2": 15.8, "asymmetry": 0.18}}}, "ground_state": {"method": "r²SCAN+rVV10", "program": "dft", "energy_above_hull_meV_per_atom": 6, "magnetic_order": "none"}, "notes_on_the_results": {"notes": ["Among the atoms of I, Vzz lies along 4 different directions.", "By Löwdin's projections, I's p orbital along the axis of Vzz holds 1.01 electrons, and the two across it 0.74 each on average. These counts move charge from anions to cations, so they compare only between sites with like neighbours, and to about 0.03 electron. In our tests such counts followed large changes of a gradient, but not always those of about 10%.", "The remaining notes are on the crystal's structure and ground state.", "Learned potentials relaxed some other structures of this formula and put them higher, and DFT didn't calculate them, so one may still be lower."]}, "run_times": {"this_property": ["r²SCAN+rVV10 single point with electric field gradients (20 atoms, 144 k-points): 17 s on 16 vCPUs (AMD EPYC).", "r²SCAN+rVV10 single point (20 atoms, 144 k-points): 25 s on 16 vCPUs (AMD EPYC).", "Together these used 11 vCPU-minutes."]}}